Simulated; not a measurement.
{"formula": "TaCoNiRh", "space_group": "Pmmm", "property": "orbital make-up of the electronic states", "method": {"name": "r²SCAN, with Löwdin's projections of the states", "program": "our DFT code", "known_error": "In our tests on 61 crystals, our DFT code and VASP agreed within 0.05 eV on a centre and 1 point on a share nine times in ten, but another choice of orbitals often changes a share by 10 to 60% of itself, and typically moves a centre by 0.1 eV, or by 0.3 for an early metal's d and 0.7 for a metal's p."}, "notes": ["Our DFT code projects the states on free atoms' orbitals, made orthogonal by Löwdin's method, and our own script averages over energy, so counts and shares are approximate.", "A shell's centre is the mean energy of the middle 80% of its filled states, over all its element's atoms, and its marks are the means around their 10% and 90% points. Its count includes its share of the bonds, so a formally empty shell has one too.", "Energies are from the Fermi level, and states are counted down to −12 eV, or −17 for Ta 5d. A shell may have gaps between its marks, so its centre is a mean and needn't be a level. Weight in a distant band can pull a mark far out, and the centre too.", "Densities of states are of both spins, and are converged to about 5%, except beside narrow peaks and in dips. Those at the Fermi level are averaged over about 0.1 eV, so beside a steep edge they take in its tail.", "The rest of the states lies in shells that aren't named, such as most elements' outer s, or in no orbital, as between the atoms. Most metals' empty p shells aren't projected on, so their neighbours' counts and shares take in part of that weight.", "These states are calculated without spin–orbit coupling, which would split Ta 5d.", "The remaining notes are on the crystal's structure and ground state.", "r²SCAN puts the magnetic metals Cr, Fe and Co too low in energy beside many of their compounds, so one that has been made can seem unstable, most of all where that element is among its competing phases.", "r²SCAN can give a metal moments that are too large, or that the real one lacks, and can choose the wrong order."], "structure": {"cell": {"a": 3.662, "b": 3.723, "c": 3.771}, "sites": [["Ta", "1a", 0, 0, 0], ["Co", "1f", 0.5, 0.5, 0], ["Ni", "1g", 0, 0.5, 0.5], ["Rh", "1d", 0.5, 0, 0.5]], "relaxed_in": "r²SCAN", "starting_structure": "a calculated one from the Alexandria database"}, "values": {"filled_shells": {"Ta 5d": {"electrons_per_atom": 3.9, "centre_eV": -3.67, "lower_mark_eV": -5.8, "upper_mark_eV": -1.4}, "Co 3d": {"electrons_per_atom": 7.8, "centre_eV": -2.17, "lower_mark_eV": -4.3, "upper_mark_eV": -0.8}, "Ni 3d": {"electrons_per_atom": 8.8, "centre_eV": -2.39, "lower_mark_eV": -4.3, "upper_mark_eV": -1.1}, "Rh 4d": {"electrons_per_atom": 8.3, "centre_eV": -3.62, "lower_mark_eV": -5.6, "upper_mark_eV": -1.3}}, "states_at_the_fermi_level_per_eV_per_atom": 0.28, "mean_states_per_eV_per_atom_in_ranges_from_the_fermi_level": {"−1.5 to 0 eV": 1.02, "−0.3 to 0 eV": 0.29, "0 to 0.3 eV": 0.4, "0 to 1.5 eV": 0.82}, "shares_at_the_fermi_level_percent": {"Co 3d": 45, "Ni 3d": 20, "Rh 4d": 17, "Ta 5d": 9, "the rest": 9}, "states_at_the_fermi_level_per_eV_per_atom_of_its_element": {"Ta 5d": 0.1, "Co 3d": 0.5, "Ni 3d": 0.22, "Rh 4d": 0.19}}, "ground_state": {"method": "r²SCAN", "program": "our DFT code", "energy_above_hull_meV_per_atom": 12, "magnetic_order": "ferromagnetic"}, "notes_on_the_results": {"notes": ["Within 1.5 eV of the Fermi level the density of states, per eV and atom and averaged over about 0.1 eV, is highest (1.86) at −1.45 eV. Within 1.5 eV of the Fermi level it is lowest (0.27) at −0.05 eV."]}, "run_times": {"this_property": ["Our DFT code, r²SCAN single point with density of states (4 atoms, 10×10×10 k-mesh, 5,508-point k-mesh for the density of states, spin-polarised): 32 s on 16 vCPUs (AMD EPYC)."]}}